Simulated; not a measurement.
{"fragment": "Al(CH3)2", "formula": "AlC2H6", "covered_by": "Al*, 24 in the cell, or 17.2 a nm²", "face": "Al₃Ta(110)", "about": "Part of a network of reactions for the thermal atomic layer deposition of Al3Ta on itself. The slab was cut from the crystal at rev-vdW-DF2's lattice (a = 3.846, c = 8.550 Å), and is 8.1 Å thick, with its lowest 57% of atoms held and Al outermost. In rev-vdW-DF2 it had the lowest surface energy of 23 endings of 9 low-index faces that aren't polar, each in its smallest cell, at chemical potentials midway between those of the film's equilibria with its two neighbouring solids. In rev-vdW-DF2's tests of this slab with Cl, CO and an adatom, a finer k-mesh than the energies' moved an energy of adsorption by up to 0.01 eV (0.7%), a wider cell (where the site was the same) by 0.01 eV (0.6%), and more held layers by 0.04 eV (2.3%), where the percentages are of those energies' mean size.", "method": "Plane-wave PAW DFT in our DFT code. rev-vdW-DF2 made the structures and vibrations, from starts that learned potentials proposed, and r²SCAN+rVV10, optB88-vdW and RPBE are single points on those structures. optB88-vdW is close kin to rev-vdW-DF2, so their agreement shows little. RPBE has no dispersion, so it binds large fragments too weakly, to the slab and to each other. A star marks what is adsorbed. Energies are electronic, with no zero-point energy unless they say so. PET-MAD ran with D3 dispersion. The slab is Al66Ta18, with its lowest 48 atoms held, in a cell of 1.40 nm² by 27.5 Å, with a dipole correction. Its k-mesh is 2×2 shifted for structures and 3×3 for energies, which are extrapolated from a Gaussian smearing of 0.2 eV. Each energy had a search for lower electronic states. rev-vdW-DF2's also tested for a magnet, and the other methods have spin only where it found one. In a bond or a structure the slab's atoms are marked (s) and the layer's (l), and z is from the slab's highest atom under the layer alone. Atoms count as bonded within 1.22 times the sum of their covalent radii plus 0.1 Å, and hollows of different stacking aren't told apart. Wavenumbers are with the slab held still, so by the reduced mass the stretch of a bond to one of its atoms is too low, by up to about half where that atom is much the lighter. The layer is held still too, so the stretch of a heavy atom's bond to one of its light atoms can be several times too low. The layer serves as the surface. Its atoms stay near their places in the lowest arrangement found in which all touch the slab, and none of the slab's moves by over about 1.8 Å. Each energy is taken against that layer alone. Whatever the equation names is added to the whole layer. Whether such a layer would form, or last at a process's temperature, isn't tested here.", "the_layer_alone_in_rev-vdW-DF2": {"copies_by_their_bonds": {"Al to 1 Al": 12, "Al to 5 Al": 6, "Al to 4 Al and 1 Ta": 6}, "contacts_of_bonding_length_between_copies": {"Al–Al": 72}}, "known_errors": ["Against 9 binding energies of H, O and small molecules on Ru, Rh and Ir, derived from measurements, the mean absolute error was 0.33 eV (29% of the mean size) in rev-vdW-DF2, 0.49 (43%) in r²SCAN+rVV10, 0.33 (29%) in optB88-vdW and 0.29 (25%) in RPBE. In rev-vdW-DF2, all of them were too strong. RPBE's error is mostly that of NH₃ and two alkanes, which it binds too weakly or not at all. In rev-vdW-DF2, 7 differences between them of over 0.2 eV (0.61 on average) were 25% off, and 100% had the right sign. So rev-vdW-DF2 missed our pass mark (0.2 eV and 25%, with differences under 50% off and 85% right in sign). Trends between faces are barely tested. No measured case had a halogen, a precursor or a large ligand, or was on Mo or a compound.", "In all 26 whole reactions that were checked against tabulated enthalpies (of metal halides, carbonyls and RuO₄), all four methods put the way from the gaseous precursor to the film too far uphill, by a mean 1.6 to 1.9 eV a molecule (47% to 57% of the mean size). Their spread doesn't show this error, and how it's shared among the steps is unknown.", "That check is of clean faces. Among spectators only two values were checked, water's binding among O on Ru and CO's barrier to burning among O on Rh (with 0.44 of a layer, against the measured 0.5), and the mean absolute error was 0.18 eV (20% of the mean size) in rev-vdW-DF2, 0.33 (37%) in r²SCAN+rVV10, 0.18 (21%) in optB88-vdW and 0.27 (30%) in RPBE. These are too few for a pass.", "A lower arrangement may exist. A fragment that is no step's reactant has seldom had such a start.", "Of 161 random states and tops on covered faces, a search twice as long from another seed found one lower by over 0.1 eV for 29 (18%), by 1.12 eV at most, and only a higher one for 25. It found one for 1 of the 2 that had none.", "In 14 random cases with no spin in the narrower cells, VASP's r²SCAN+rVV10 gave the saddles' heights over their two ends within 0.008 eV of this program's on average (1.0% of their mean size), and 0.04 eV at worst."], "search": "The learned potential PET-MAD relaxed 112 starts, and then 64 changes to the lowest. Another learned potential relaxed the lowest again, with more starts. DFT relaxed 4 of the proposed structures.", "reaction": "Al(solid) + 2 CH4(g) → Al(CH3)2* + H2(g)", "its_energy_eV": {"covered": {"rev-vdW-DF2": 0.66, "r²SCAN+rVV10": 0.67, "optB88-vdW": 0.55, "RPBE": 1.23, "range": "0.68 eV, 87% of their mean size (0.12 eV without RPBE)", "signs": "agree"}, "clean": {"rev-vdW-DF2": 0.68, "r²SCAN+rVV10": 0.72, "optB88-vdW": 0.55, "RPBE": 1.28}}, "rise_from_the_clean_face_eV": {"rev-vdW-DF2": -0.01, "r²SCAN+rVV10": -0.05, "optB88-vdW": 0.0, "RPBE": -0.05, "range": "0.05 eV, of values near zero (0.05 eV without RPBE)", "signs": "too near zero to tell"}, "in_rev-vdW-DF2": {"bonded": "Al to 5 Al", "bonded_on_the_clean_face": "Al to 4 Al and 1 Ta", "bonds_to_the_slab_Å": {"Al1–Al(l)": [2.84, 2.99, 2.99, 3.0, 3.0]}, "own_bonds_Å": {"Al1–C2": 1.99, "C2–H3": 1.1, "C2–H4": 1.1, "C2–H5": 1.1, "Al1–C6": 1.99, "C6–H7": 1.1, "C6–H8": 1.1, "C6–H9": 1.1}, "bader_charge_e": 0.04, "bader_charges_e": {"Al1": 1.5, "C2": -0.71, "H3": -0.0, "H4": -0.0, "H5": -0.02, "C6": -0.71, "H7": -0.0, "H8": -0.02, "H9": -0.0}, "work_function_eV": {"the_layer_alone": 4.35, "with_it": 4.32}, "wavenumbers_cm-1": "66 87 91 112 130 146 171 185 190 536 572 589 620 628 714 1153 1160 1382 1384 1388 1397 2909 2910 2977 2978 3007 3008", "structure_Å": "Al1 0.00 0.00 4.39; C2 -1.65 0.00 5.51; H3 -1.62 -0.89 6.16; H4 -1.62 0.89 6.16; H5 -2.61 0.00 4.97; C6 1.65 0.00 5.50; H7 1.62 -0.89 6.16; H8 2.61 -0.01 4.97; H9 1.63 0.89 6.15; Al(l) 1.38 2.11 2.78; Al(l) -1.38 -2.11 2.78; Al(l) -1.38 2.12 2.78; Al(l) 1.38 -2.12 2.78; Al(l) 0.00 0.00 1.54"}, "run_times": ["a search for a fragment's layers with the learned potential PET-MAD (114 atoms): 2,377 s on 16 vCPUs (AMD EPYC).", "anneals by molecular dynamics, and relaxations with a learned potential, and not DFT (108 atoms): 143 s on one shared H100.", "relaxations with a learned potential, and not DFT, 2 runs (108 to 117 atoms): 1 to 16 s each on one shared H100.", "rev-vdW-DF2 relaxation of a slab in our DFT code, 5 runs (108 to 117 atoms): 69 to 279 s each on 16 vCPUs (AMD EPYC, Intel Xeon).", "rev-vdW-DF2 single point on a slab in our DFT code, with a search for lower electronic states, 4 runs (108 to 117 atoms): 64 to 701 s each on 16 vCPUs (AMD EPYC, Intel Xeon).", "a search for a fragment's poses with the learned potential PET-MAD (117 atoms): 707 s on 16 vCPUs (AMD EPYC).", "r²SCAN+rVV10 single point on a slab in our DFT code, with a search for lower electronic states, 2 runs (108 to 117 atoms): 146 to 524 s each on 16 vCPUs (AMD EPYC, Intel Xeon).", "optB88-vdW single point on a slab in our DFT code, with a search for lower electronic states, 2 runs (108 to 117 atoms): 74 to 100 s each on 16 vCPUs (Intel Xeon).", "RPBE single point on a slab in our DFT code, with a search for lower electronic states, 2 runs (108 to 117 atoms): 95 to 131 s each on 16 vCPUs (Intel Xeon).", "rev-vdW-DF2 force constants of an adsorbate by finite differences in our DFT code, 2 runs (117 atoms): 1,128 to 1,810 s each on 16 vCPUs (Intel Xeon)."]}